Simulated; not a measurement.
{"formula": "SiC", "space_group": "R3m", "property": "effective masses", "method": {"name": "r²SCAN without spin–orbit coupling or phonons, as the bare bands' conductivity masses, averaged over each edge's carriers at 300 K", "program": "The DFT code and BoltzTraP2 26.3.1", "known_error": "In our tests against HSE06 with spin–orbit coupling, r²SCAN's mean masses were 8% off for the electrons of 12 semiconductors and 13% off for the holes of nine, which were mostly too light."}, "notes": ["A carrier's mass is the harmonic mean over directions.", "The distance to the next band is the least at one k-point, among the states within 0.1 eV of the edge.", "Values are capped at 50 mₑ. A heavier mass is only rough, and the interpolation's noise can make it far too light.", "Coordinates of k are in the reciprocal axes of the conventional cell.", "The remaining notes are on the crystal's structure and ground state.", "The gap in r²SCAN is typically 20 to 30% too narrow, by our tests."], "caution": "Some of these results are doubtful; see the notes after them.", "structure": {"cell": {"a": 3.079, "c": 143.503}, "sites": [["Si", "3a", 0, 0, 0], ["Si", "3a", 0, 0, 0.0351], ["Si", "3a", 0, 0, 0.0877], ["Si", "3a", 0, 0, 0.1404], ["Si", "3a", 0, 0, 0.193], ["Si", "3a", 0, 0, 0.2456], ["Si", "3a", 0, 0, 0.2983], ["Si", "3a", 0, 0, 0.3509], ["Si", "3a", 0, 0, 0.4035], ["Si", "3a", 0, 0, 0.4386], ["Si", "3a", 0, 0, 0.5088], ["Si", "3a", 0, 0, 0.5439], ["Si", "3a", 0, 0, 0.614], ["Si", "3a", 0, 0, 0.6491], ["Si", "3a", 0, 0, 0.7193], ["Si", "3a", 0, 0, 0.7895], ["Si", "3a", 0, 0, 0.8246], ["Si", "3a", 0, 0, 0.8947], ["Si", "3a", 0, 0, 0.9298], ["C", "3a", 0, 0, 0.0132], ["C", "3a", 0, 0, 0.0483], ["C", "3a", 0, 0, 0.1009], ["C", "3a", 0, 0, 0.1535], ["C", "3a", 0, 0, 0.2062], ["C", "3a", 0, 0, 0.2588], ["C", "3a", 0, 0, 0.3115], ["C", "3a", 0, 0, 0.3641], ["C", "3a", 0, 0, 0.4167], ["C", "3a", 0, 0, 0.4518], ["C", "3a", 0, 0, 0.5219], ["C", "3a", 0, 0, 0.557], ["C", "3a", 0, 0, 0.6272], ["C", "3a", 0, 0, 0.6623], ["C", "3a", 0, 0, 0.7325], ["C", "3a", 0, 0, 0.8026], ["C", "3a", 0, 0, 0.8377], ["C", "3a", 0, 0, 0.9079], ["C", "3a", 0, 0, 0.943]], "relaxed_in": "r²SCAN", "starting_structure": "a calculated one from the Materials Project"}, "values": {"electron_mass_mₑ": 0.5, "electron_masses_by_direction_mₑ": {"in the ab plane": 0.34, "along c": "over 50"}, "electron_density_of_states_mass_mₑ": 1.0, "effective_density_of_conduction_states_at_300_K_per_cm3": 2.5e+19, "conduction_bottom_at": "zone-boundary point k = (0, 0.5, 1)", "distance_to_the_next_conduction_band_eV": 0.17, "hole_mass_mₑ": 1.5, "hole_masses_by_direction_mₑ": {"in the ab plane": 1.2, "along c": 3.1}, "hole_density_of_states_mass_mₑ": 2.3, "effective_density_of_valence_states_at_300_K_per_cm3": 8.7e+19, "valence_top_at": "Γ", "distance_to_the_next_valence_band_eV": 0.0}, "measured": ["Measured on SiC (alpha, wurtzite, P63mc): electron mass 0.6 m_e (300 K).", "Measured on SiC (6H, P63mc): electron mass 0.42 m_e (in the basal plane).", "Measured on SiC (α, wurtzite, P63mc): electron mass 0.6 m_e.", "Measured on SiC (6H, P63mc): electron mass 0.42 m_e (in the basal plane, 300 K, average perpendicular to c).", "Measured on SiC (phase not stated): electron mass 0.6 m_e.", "Measured on SiC (phase not stated): hole mass 1 m_e.", "Measured on SiC (4H, P63mc): hole mass 0.66 m_e (in the basal plane).", "Measured on SiC (6H, P63mc): hole mass 1.85 m_e (along c).", "Measured on SiC (4H, P63mc): hole mass 1 m_e (density-of-states).", "Measured on SiC (4H, P63mc): hole mass 0.66 m_e (in the basal plane, uppermost valence band, optically detected cyclotron resonance).", "Measured on SiC (4H, P63mc): hole mass 1.75 m_e (along c).", "Measured on SiC (α, hexagonal, P63mc): hole mass 1 m_e.", "Measured on SiC (4H, P63mc): hole mass 1.75 m_e (along c, 298 K)."], "ground_state": {"method": "r²SCAN", "program": "dft", "energy_above_hull_meV_per_atom": 0, "magnetic_order": "none"}, "notes_on_the_results": {"notes": ["Electrons, whose edge lies at the zone-boundary point k = (0, 0.5, 1): 0.34 mₑ in the ab plane and 26000 along c, with a harmonic mean of 0.50. Their density-of-states mass, with all bands and valleys, is 1.00 mₑ. At the edge's own wavevector, the next band lies 0.17 eV higher. Among the states within 0.1 eV of the edge, that vertical distance is no smaller.", "Two bands meet at the valence top.", "A check of the slopes at some points suggests that the interpolation makes the holes about 9% too heavy.", "The remaining notes are on the crystal's structure and ground state.", "One structure of this formula that might lie lower, SiC (a second form in space group R3m, with 98 atoms in its primitive cell), went uncalculated, so the energy above the hull may be too low."]}, "run_times": {"this_property": ["r²SCAN single point with band energies, 6 runs (38 atoms, 64 k-points): from 19 s (bands at 21 k-points) to 3.0 min (bands at 320 k-points) on 16 vCPUs, summing to 6.1 min.", "BoltzTraP2, band interpolation and Boltzmann transport (38 atoms, 25 bands, 216 irreducible k-points): 38 s on 4 vCPUs (AMD EPYC).", "Together these used 1.7 vCPU-hours."]}}